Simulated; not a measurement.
{"formula": "YbPd(CO3)2", "space_group": "P-1", "property": "Bader charges", "method": {"name": "r²SCAN, with Bader's analysis of the density", "program": "our DFT code", "known_error": "In our tests on over 100 crystals, our DFT code's and VASP's mean charges of an element differed by 0.01 e in the median, and by about 0.3 e at most, in perchlorates, where our DFT code's match a calculation with all the electrons."}, "notes": ["Sites are numbered by element in the order of the structure's list, and are given only where an element's atoms differ by 0.05 e or more.", "A Bader charge is not an oxidation state: in a salt it's usually smaller, and in an alloy it also counts how the atoms share the space.", "Our own script averages the atoms' charges, and gives any maximum of the density on a bond between two like atoms of a non-metal or metalloid to those atoms.", "Electrons between the atoms, as in an electride, count as an atom's unless the density has a maximum there.", "The values leave out spin–orbit coupling.", "The remaining notes are on the crystal's structure and ground state.", "r²SCAN binds trivalent Yb too weakly, by about 0.6 eV for each Yb atom beyond its usual error, and divalent YbCl₂ by 0.4, in our tests against measurement. It also puts Yb's filled 4f levels too high, which narrows the gap of a compound of divalent Yb or closes it.", "r²SCAN can give a metal moments that are too large, or that the real one lacks, and can choose the wrong order."], "caution": "The crystal's structure or ground state is in some doubt; see the notes after the results.", "values": {"mean_charges_e": {"Yb": 2.1, "Pd": 0.81, "C": 2.37, "O": -1.27}, "charges_of_unlike_sites_e": {"O1": -1.25, "O2": -1.26, "O3": -1.32}, "mean_basin_volumes_Å3": {"Yb": 13.4, "Pd": 18.8, "C": 3.1, "O": 13.7}}, "structure": {"cell": {"a": 4.739, "b": 5.099, "c": 5.845, "alpha": 92.46, "beta": 107.32, "gamma": 114.46}, "sites": [["Yb", "1a", 0, 0, 0], ["Pd", "1g", 0, 0.5, 0.5], ["C", "2i", 0.4719, 0.6843, 0.2394], ["O", "2i", 0.247, 0.3019, 0.7569], ["O", "2i", 0.252, 0.4408, 0.2655], ["O", "2i", 0.4179, 0.9037, 0.2057]], "relaxed_in": "r²SCAN", "starting_structure": "a calculated one from the Alexandria database"}, "ground_state": {"method": "r²SCAN", "program": "our DFT code", "energy_above_hull_meV_per_atom": 48, "magnetic_order": "ferrimagnetic"}, "notes_on_the_results": {"notes": ["The remaining notes are on the crystal's structure and ground state.", "Started from a learned potential's guess instead, DFT relaxes the crystal into another form, with space group P-1 and 12.23 Å³ per atom, which is 3 meV per atom lower.", "With an open 4f shell on Yb, the crystal may really have a gap: in our tests r²SCAN left none in NaYbS₂, to which HSE06 gave 2.2 eV.", "Spin–orbit coupling takes the ground state's density of states at the Fermi level from 0.50 to 0.93 per eV per atom. So large a change may come from a sharp peak, and is then unreliable."]}, "run_times": {"this_property": ["Our DFT code, r²SCAN single point with Bader charges (10 atoms, 960 k-points, spin-polarised): 2.4 min on 16 vCPUs (AMD EPYC)."]}}